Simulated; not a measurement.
{"formula": "Pb2O3", "space_group": "R-3c", "property": "relaxed structure and formation energy", "method": {"name": "r²SCAN", "program": "dft", "known_error": "On oxides and halides in our tests, it missed measured formation enthalpies by 0.07 eV per atom and volumes by 1% on average. Its competing phases and elements may have used any of our builds. Put on one zero, their energies agreed within 0.13 meV per atom in nine of ten, but about one magnetic run in fifty ended in another state."}, "notes": ["A learned potential took the relaxation's first steps, and DFT finished it. No distortion of lower symmetry was looked for, except any that an order of spins or orbitals brings, so the crystal may be unstable against one.", "The values with spin–orbit coupling rest on a further run, with no atom moved. All the others leave it out. In our tests on four compounds of Pb, formation energies lay 0.12 eV per atom below measured enthalpies on average without the coupling, and 0.03 below with it.", "The hull is built from a list of measured and predicted phases of these elements, in the same method. Most of those were relaxed by a learned potential and then loosely by DFT, which in a few left the potential's cell as it was.", "Without spin–orbit coupling, which lowers free atoms of Tl, Pb, Bi and Po, the cohesive energy is too high.", "A label such as Pb1 counts that element's sites, in the structure's order.", "The formation energy is relative to fcc Pb and O₂ molecules."], "structure": {"cell": {"a": 6.012, "c": 14.412}, "sites": [["Pb", "6a", 0, 0, 0.25], ["Pb", "6b", 0, 0, 0], ["O", "18e", 0.4133, 0, 0.25]], "relaxed_in": "r²SCAN", "before_relaxation": {"source": "a calculated one from the Open Quantum Materials Database", "space_group": "R-3c", "cell": {"a": 6.028, "c": 14.345}, "sites": [["Pb", "6a", 0, 0, 0.25], ["Pb", "6b", 0, 0, 0], ["O", "18e", 0.4112, 0, 0.25]]}}, "values": {"formation_energy_eV_per_atom": -1.028, "energy_above_hull_meV_per_atom": 77, "cohesive_energy_eV_per_atom": 3.86, "band_gap_eV": 0.83, "gap_is_direct": false, "least_direct_gap_eV": 1.35, "density_g_per_cm3": 10.21, "volume_Å3_per_atom": 15.04, "magnetic_order": "none", "formation_energy_with_spin_orbit_eV_per_atom": -0.912, "band_gap_with_spin_orbit_eV": 0.83, "least_direct_gap_with_spin_orbit_eV": 1.35, "dimensions_of_bonding": 3, "is_polar": false, "nearest_neighbours_Å": {"Pb–O": 2.17}, "neighbours": {"Pb1": "9 O (3 at 2.48 and 6 at 3.01 Å) [PbO₃ trigonal plane; 3 more O at 3.53 Å]", "Pb2": "6 O at 2.17 Å [PbO₆ octahedron]", "O": "5 Pb (2 at 2.17, 1 at 2.48 and 2 at 3.01 Å, the nearest two 152° apart)"}, "shortest_distances_of_other_pairs_Å": {"Pb–Pb": 3.6}, "lowest_mixture_of_other_formulas": [{"formula": "Pb3O4", "space_group": "P4_2/mbc", "share_of_atoms": 0.7, "formation_energy_eV_per_atom": -1.166, "structure_is_from": "the Materials Project"}, {"formula": "PbO2", "space_group": "P4_2/mnm", "share_of_atoms": 0.3, "formation_energy_eV_per_atom": -0.964, "structure_is_from": "the Materials Project"}], "energy_above_that_mixture_meV_per_atom": 77}, "measured": ["Measured on Pb2O3 (P21/c): density 10.05 g/cm³ (298 K).", "Measured on Pb2O3 (monoclinic, P21/c): density 10.05 g/cm³.", "Measured on Pb2O3 (P21/c): formation enthalpy -491.7 kJ/mol, or -1.019 eV/atom (298 K).", "Measured on Pb2O3 (P21/c): formation enthalpy -491.7 kJ/mol (298 K).", "Measured on Pb2O3 (P21/c): volume 15.28 Å³/atom (diffraction)."], "notes_on_the_results": {"notes": ["Through its 9 O, Pb1 shares faces with 2 Pb, edges with 12 Pb, and corners with 6 Pb. Through its 6 O, Pb2 shares faces with 2 Pb, edges with 6 Pb, and corners with 6 Pb (Pb–O–Pb 152°).", "Another structure of this formula, one from the Materials Project in space group P2_1/c, lies 69 meV per atom below the crystal. That structure has a formation energy of −1.097 eV per atom and 15.6 Å³ per atom, and is listed with 20 atoms in its primitive cell. On its own mesh of k-points, that structure's gap is 1.4 eV in r²SCAN. The Materials Project or the COD lists a sample in that space group.", "No moments survive from a start with parallel spins.", "The band gap is indirect, from a point near k = (0, 0.26, 1.41) to a point near k = (0.11, 0.11, 0). The least direct gap lies at a point near k = (0.16, 0.1, 0). Here k is in the reciprocal axes of the conventional cell.", "At its size, the gap in r²SCAN is typically 20 to 40% too narrow, by our tests, and can be under half the real one."]}, "run_times": {"relaxation_and_ground_state": ["The learned potential PET-MAD, first guess at the structure, which DFT may not use (10 atoms): 10 s on 4 vCPUs (Intel Xeon).", "r²SCAN single point, 3 runs (10 atoms): from 4 s (80 k-points) to 8 s (7×7×7 k-mesh) on 4 vCPUs (AMD EPYC), summing to 18 s.", "r²SCAN relaxation (10 atoms, 5×5×5 k-mesh, 5 steps): 8 s on 4 vCPUs (AMD EPYC).", "r²SCAN single point with band energies, 3 runs (10 atoms, 175 k-points): from 6 s (bands at 15 k-points) to 26 s (bands at 103 k-points) on 4 vCPUs, summing to 39 s.", "r²SCAN+SOC single point with band energies (10 atoms, 80 k-points, bands at 11 k-points): 6 s on 16 vCPUs (AMD EPYC).", "Together these used 6.6 vCPU-minutes."]}}